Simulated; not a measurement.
{"formula": "Ba5Sb4", "space_group": "Cmce", "property": "effective masses", "method": {"name": "r²SCAN+rVV10 without spin–orbit coupling or phonons, as the bare bands' conductivity masses, averaged over each edge's carriers at 300 K", "program": "The DFT code and BoltzTraP2 26.3.1", "known_error": "In our tests against HSE06 with spin–orbit coupling, r²SCAN's mean masses were 8% off for the electrons of 12 semiconductors and 13% off for the holes of nine, which were mostly too light."}, "notes": ["A carrier's mass is the harmonic mean over directions.", "The distance to the next band is the least at one k-point, among the states within 0.1 eV of the edge.", "Spin–orbit coupling on its heavy atoms can change the masses markedly.", "Coordinates of k are in the reciprocal axes of the conventional cell."], "caution": "The crystal's structure or ground state is in some doubt; see the notes after the results.", "values": {"electron_mass_mₑ": 1.8, "electron_masses_by_direction_mₑ": {"along c": 1.1, "along b": 1.5, "along a": 9.6}, "electron_density_of_states_mass_mₑ": 6.0, "effective_density_of_conduction_states_at_300_K_per_cm3": 3.7e+20, "conduction_bottom_at": "near k = (0.03, 0, 0.44)", "distance_to_the_next_conduction_band_eV": 0.0, "hole_mass_mₑ": 0.67, "hole_masses_by_direction_mₑ": {"along c": 0.38, "along b": 0.61, "along a": 3.7}, "hole_density_of_states_mass_mₑ": 0.81, "effective_density_of_valence_states_at_300_K_per_cm3": 1.8e+19, "valence_top_at": "Γ", "distance_to_the_next_valence_band_eV": 0.41}, "structure": {"cell": {"a": 17.788, "b": 9.055, "c": 9.102}, "sites": [["Ba", "4a", 0, 0, 0], ["Ba", "16g", 0.1462, 0.1697, 0.3342], ["Sb", "8d", 0.1988, 0, 0], ["Sb", "8f", 0, 0.1128, 0.6127]], "relaxed_in": "r²SCAN+rVV10", "starting_structure": "a calculated one from the Materials Project"}, "ground_state": {"method": "r²SCAN+rVV10", "program": "dft", "energy_above_hull_meV_per_atom": 0, "magnetic_order": "none"}, "notes_on_the_results": {"notes": ["The remaining notes are on the crystal's structure and ground state.", "The crystal's relaxation began in space group Pnma with 36 atoms in the primitive cell, and ended within 0.03 Å of the higher symmetry of space group Cmce.", "In r²SCAN+rVV10, a gap as narrow as this crystal's is often half the real one, or less."]}, "run_times": {"this_property": ["r²SCAN+rVV10 single point with band energies, 6 runs (18 atoms, 36 k-points): from 15 s (bands at 24 k-points) to 72 s (bands at 320 k-points) on 16 vCPUs (AMD EPYC), summing to 4.8 min.", "r²SCAN+rVV10 single point with band energies (18 atoms, 36 k-points, bands at 1 k-point): 37 s on 4 vCPUs (AMD EPYC).", "BoltzTraP2, band interpolation and Boltzmann transport (18 atoms, 5 bands, 650 irreducible k-points): 13 s on 4 vCPUs (AMD EPYC).", "Together these used 81 vCPU-minutes."]}}